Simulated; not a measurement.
{"material": "amorphous ZnSnO₃", "defect": "Sn vacancy", "method": "These results are calculated by density functional theory, in the hybrid HSE06 unless a key names another functional. The film is modelled by 6 periodic cells, with no surface, which were chosen from 8 for a low energy and a wide gap. First the learned potential PET-MAD-S 1.6 quenched them from the melt at about 60 K/ps, with springs to keep hot anions from pairing. r²SCAN then aged each by keeping whichever of over 100 local disturbances lowered it, and r²SCAN+rVV10 relaxed it to zero stress. Plain r²SCAN then relaxed its atoms once more. Each site is a random Sn atom of a cell. The film only relaxes about the defect, and isn't melted or annealed with it. The search can move the defect by a bond or more, and to another place at each charge. Our plane-wave PAW DFT code relaxed each charge at fixed volume and spin, first in r²SCAN (500 eV) from distorted starts and from the neighbouring charges' structures, and then in HSE06 (450 eV) from the best of those, at the k-point (¼, ¼, ¼), with Γ too for the band edges. Spin–orbit coupling and zero-point motion are left out. Charged cells have Kumagai and Oba's correction, and vertical levels that of Gake et al., both in our own code, with the film's dielectric constants from perturbation theory in r²SCAN, at Γ in one to three of its cells.", "known_error": "In our tests, mostly on vacancies, H and main-group guests in oxides and nitrides, a site's thermodynamic level in HSE06 moved by 0.05 eV in VASP at the same structures (root mean square), by 0.2 in a cell four times as large, and by 0.2 with 60% more starts, which moved a mean of six sites by 0.1. Most hardly moved, and a few by 1 eV or more. Those starts moved HSE06's vertical levels by 0.4 eV, and formation energies in both HSE06 and r²SCAN by 0.2, apart from two sites in Si₃N₄. Where we compared them, HSE06's gaps of such cells lay from about 1.5 eV under measured ones (SiO₂ and AlN) to about 1 over (Nb₂O₅), so whether a level near an edge is in a real film's gap isn't settled.", "check_against_measurements": "In HSE06, eleven vertical levels in amorphous oxides were 0.9 eV from measured absorption, photoemission and detrapping energies (root mean square), which misses our bar of 0.6, though an absorption also has the attraction that these leave out. The error in a change was 1.2 eV, against 2.1 for predicting none. HSE06's thermodynamic levels in two silicate glasses failed against redox potentials in melts: under 80% of pairs were in order, and changes were worse than predicting none. A melt compensates each charge and these cells don't, and the errors follow the defect's charge, by about 1 eV for each unit.", "definitions": "A level is the Fermi level at which two relaxed charges are equal in energy, whatever barrier lies between them. A vertical level keeps the atoms of its first charge, and has no attraction between electron and hole. Each method's edges are its own highest filled and lowest empty levels of the same cell with nothing added. They can be tail states, and they and the film's own traps can lie on the miscoordinated atoms that a fast quench leaves. U is the level at which a charge gains an electron less that at which it loses one. It is given only at sites where every carrier is on or beside the defect, so its mean needn't be the difference of the mean levels. A carrier counts as spread if under about half of it lies in a sphere of 15 atoms' volume. So small a cell can't hold a shallow, hydrogen-like state. A state with no unpaired electron is spin-restricted. Each method has its own state of each charge, which is the lowest that it found, except that one with a spread carrier has to be 0.7 eV lower to count, and one with a carrier trapped elsewhere 0.5 eV. Charges that weren't tried can be lower, as the film itself can trap further carriers. A bond is any contact within 0.45 Å of the covalent radii's sum that no third atom bridges at over 80°. Formation energies have the Fermi level at the method's own valence edge, and exchange atoms with grey Sn. They leave out what the glass itself gained, where undoing the defect shows a gain. An atom's spin or share is that in its Voronoi cell.", "charges_tried": ["−2", "−3", "−4"], "site": "6 of 6", "place_angstrom": [0.19, 4.24, 11.27], "bonds_of_the_Sn_that_was_there_in_r2scan": "O at 2.00, O at 2.01, O at 2.07, O at 2.11, O at 2.13, O at 2.30 Å", "the_host_cells_atoms_by_number_of_bonds_in_r2scan": {"O": {"3": 43, "4": 20}, "Sn": {"5": 6, "6": 15}, "Zn": {"4": 16, "5": 5}}, "structure_before_relaxing_made_from_the_r2scan_host": {"lattice_angstrom": [[10.931, -0.06, -0.038], [-0.057, 10.764, -0.009], [-0.039, -0.009, 11.216]], "positions_angstrom": {"O1": [8.85, 0.82, 0.41], "O2": [0.03, 9.98, 2.48], "O3": [3.78, 0.92, 6.0], "O4": [9.13, 6.54, 5.35], "O5": [6.94, 2.47, 2.72], "O6": [0.09, 7.4, 3.5], "O7": [7.5, 9.18, 10.05], "O8": [3.66, 3.14, 4.32], "O9": [6.67, 7.82, 4.94], "O10": [1.49, 5.23, 7.82], "O11": [2.49, 6.38, 4.69], "O12": [9.9, 8.09, 0.79], "O13": [5.19, 1.1, 9.05], "O14": [1.04, 8.43, 9.97], "O15": [1.39, 2.72, 6.97], "O16": [0.16, 9.62, 6.33], "O17": [8.4, 1.33, 8.66], "O18": [10.15, 7.43, 7.9], "O19": [6.67, 2.05, 6.4], "O20": [10.23, 5.59, 9.91], "O21": [7.55, 6.45, 10.49], "O22": [5.57, 5.61, 3.37], "O23": [9.93, 2.51, 2.31], "O24": [7.69, 4.59, 1.11], "O25": [5.06, 8.12, 0.39], "O26": [9.46, 3.15, 10.82], "O27": [7.79, 9.44, 2.19], "O28": [5.07, 5.14, 11.92], "O29": [5.25, 8.93, 8.5], "O30": [4.6, 8.67, 2.99], "O31": [5.09, 5.97, 9.47], "O32": [0.3, 4.28, 4.61], "O33": [3.5, 3.14, 10.13], "O34": [3.05, 5.8, 2.16], "O35": [7.09, 6.81, 7.83], "O36": [1.99, 7.91, 7.73], "O37": [4.65, 6.7, 6.61], "O38": [9.16, 1.73, 5.3], "O39": [0.8, 2.66, 9.71], "O40": [2.32, 9.14, 4.65], "O41": [3.38, 0.27, -0.01], "O42": [0.52, 0.4, 0.07], "O43": [6.07, 10.71, 4.37], "O44": [2.33, 0.14, 8.51], "O45": [4.39, 9.18, 6.18], "O46": [8.46, 4.35, 4.12], "O47": [1.25, 1.35, 3.98], "O48": [6.56, 2.66, 10.96], "O49": [4.16, 3.8, 7.36], "O50": [7.84, 9.45, 6.82], "O51": [10.45, 5.29, 1.55], "O52": [6.58, 4.74, 5.91], "O53": [3.79, 0.43, 2.8], "O54": [4.28, 2.77, 1.44], "O55": [10.21, 10.38, 8.95], "O56": [8.44, 6.71, 2.8], "O57": [9.21, 9.49, 4.53], "O58": [6.89, 4.1, 8.69], "O59": [9.34, 4.28, 7.21], "O60": [1.84, 5.34, 10.55], "O61": [5.78, 0.16, 0.94], "O62": [2.3, 8.64, 1.45], "O63": [1.64, 3.3, 1.23], "Sn64": [4.01, 10.29, 4.56], "Sn65": [5.57, 5.25, 7.63], "Sn66": [2.43, 3.54, 8.43], "Sn67": [6.09, 7.77, 9.91], "Sn68": [9.93, 1.39, 9.9], "Sn69": [8.26, 2.65, 1.21], "Sn70": [8.15, 3.34, 5.93], "Sn71": [9.49, 8.31, 6.16], "Sn72": [0.61, 9.2, 0.56], "Sn73": [0.83, 6.62, 9.08], "Sn74": [0.87, 9.58, 8.2], "Sn75": [7.26, 6.0, 4.41], "Sn76": [6.1, 8.25, 6.81], "Sn77": [6.52, 4.71, 10.6], "Sn78": [9.45, 8.53, 2.76], "Sn79": [2.96, 7.67, 6.04], "Sn80": [4.05, 9.67, 1.27], "Sn81": [3.22, 4.43, 0.62], "Sn82": [4.84, 1.62, 10.95], "Sn83": [10.13, 5.52, 3.56], "Zn84": [8.95, 6.29, 0.67], "Zn85": [6.49, 8.99, 3.42], "Zn86": [2.28, 2.12, 5.45], "Zn87": [10.54, 2.41, 4.13], "Zn88": [4.13, 10.63, 7.94], "Zn89": [0.66, 10.25, 4.46], "Zn90": [6.7, 2.13, 8.45], "Zn91": [7.51, 10.12, 0.45], "Zn92": [8.22, 10.15, 8.62], "Zn93": [5.88, 4.02, 2.28], "Zn94": [1.99, 7.36, 3.0], "Zn95": [-0.34, 0.94, 1.79], "Zn96": [8.82, 5.83, 8.37], "Zn97": [3.6, 5.01, 3.98], "Zn98": [4.89, 2.59, 5.84], "Zn99": [4.8, 6.81, 1.9], "Zn100": [5.79, 1.03, 2.75], "Zn101": [7.88, 0.27, 5.33], "Zn102": [1.96, 1.11, 10.2], "Zn103": [0.22, 4.29, 6.56], "Zn104": [2.72, 2.17, 2.69]}}, "gap_in_hse06_ev": 2.66, "gap_in_r2scan_ev": 1.42, "levels": [{"charges": "−2/−3", "above_valence_edge_in_hse06_ev": 2.46, "below_conduction_edge_in_hse06_ev": 0.2, "above_valence_edge_in_r2scan_ev": 1.03}, {"charges": "−3/−4", "above_valence_edge_in_hse06_ev": 1.53, "below_conduction_edge_in_hse06_ev": 1.13, "above_valence_edge_in_r2scan_ev": 0.28}, {"charges": "−2/−4", "above_valence_edge_in_hse06_ev": 1.99, "below_conduction_edge_in_hse06_ev": 0.67, "above_valence_edge_in_r2scan_ev": 0.65}], "vertical_levels": [{"from_charge": "−3", "to_charge": "−4", "above_valence_edge_in_hse06_ev": 2.86, "below_conduction_edge_in_hse06_ev": -0.2, "notes_on_hse06": ["Here it lies within the conduction band."]}], "u_by_charge_in_hse06_ev": {"−3": -0.92}, "states_in_hse06": [{"charge": "−2", "unpaired_electrons": 0, "carriers": "on or beside the defect", "lowest_of_the_charges_tried_at_fermi_levels": "below 1.99 eV", "formation_energy_in_r2scan_ev": 8.35, "correction_included_in_hse06_ev": 1.03, "new_bonds_between_anions": ["O23–O51 at 1.45 Å"], "other_minima": [{"uncorrected_energy_over_this_in_hse06_ev": 1.32, "unpaired_electrons": 2, "carriers": "some trapped elsewhere in the film"}, {"uncorrected_energy_over_this_in_hse06_ev": 2.43, "unpaired_electrons": 0}], "unpaired_electrons_tried_in_either_method": [0, 2], "starts": {"HSE06": 3, "r²SCAN": 28}, "largest_force_ev_per_angstrom": 0.015, "relaxed_positions_of_atoms_that_moved_over_0.15_angstrom": {"O2": [-0.07, 9.79, 2.47], "O4": [9.08, 6.56, 5.5], "O5": [7.16, 2.5, 2.54], "O6": [0.09, 7.23, 3.48], "O7": [7.4, 9.31, 9.99], "O10": [1.53, 5.07, 8.11], "O12": [10.12, 7.75, 0.81], "O13": [5.06, 1.18, 9.02], "O15": [1.5, 2.65, 7.05], "O16": [0.09, 9.61, 6.06], "O18": [9.92, 7.91, 7.8], "O20": [10.09, 5.85, 9.7], "O21": [7.41, 6.58, 10.5], "O23": [10.02, 3.06, 2.3], "O24": [7.92, 4.66, 0.83], "O26": [9.76, 3.12, 10.76], "O27": [7.7, 8.97, 1.88], "O32": [0.23, 4.19, 4.87], "O33": [3.71, 3.35, 10.22], "O36": [1.79, 7.68, 7.62], "O39": [1.11, 2.39, 9.72], "O42": [0.52, 0.24, -0.07], "O43": [6.05, 10.84, 4.24], "O44": [2.26, -0.26, 8.31], "O46": [8.4, 4.33, 4.29], "O50": [7.67, 9.61, 6.75], "O51": [10.43, 4.44, 2.08], "O54": [4.52, 2.76, 1.52], "O55": [10.22, 10.47, 8.75], "O56": [8.49, 6.54, 2.95], "O57": [8.83, 9.37, 4.3], "O60": [1.76, 5.32, 10.88], "O63": [1.91, 3.24, 1.45], "Sn66": [2.51, 3.39, 8.57], "Sn68": [10.06, 1.31, 9.96], "Sn69": [8.41, 2.71, 0.99], "Sn71": [9.32, 8.49, 5.99], "Sn73": [1.01, 6.45, 9.42], "Sn74": [0.63, 9.31, 8.04], "Sn78": [9.42, 8.33, 2.64], "Sn81": [3.31, 4.45, 0.75], "Sn83": [10.09, 5.46, 3.86], "Zn84": [9.14, 6.18, 0.16], "Zn85": [6.69, 9.12, 3.46], "Zn89": [0.72, 10.2, 4.24], "Zn90": [6.72, 2.14, 8.61], "Zn93": [6.09, 4.07, 2.23], "Zn95": [0.53, 3.78, 0.25], "Zn96": [8.92, 6.1, 8.12], "Zn100": [5.73, 1.27, 2.65], "Zn101": [7.65, 0.48, 5.44], "Zn102": [1.97, 0.64, 9.97], "Zn103": [0.26, 4.15, 6.8]}}, {"charge": "−3", "unpaired_electrons": 1, "carriers": "on or beside the defect", "formation_energy_in_r2scan_ev": 9.38, "correction_included_in_hse06_ev": 1.7, "atoms_with_most_spin": [{"atom": "O51", "spin": 0.81, "from_where_the_vacancy_was_made_angstrom": 1.8, "bonds": "Zn at 2.06, Zn at 2.06, Sn at 2.10 Å"}], "other_minima": [{"uncorrected_energy_over_this_in_hse06_ev": 0.59, "unpaired_electrons": 1}], "unpaired_electrons_tried_in_either_method": [1], "starts": {"HSE06": 3, "r²SCAN": 19}, "largest_force_ev_per_angstrom": 0.044, "relaxed_positions_of_atoms_that_moved_over_0.15_angstrom": {"O2": [-0.03, 9.75, 2.54], "O4": [8.84, 6.68, 5.79], "O5": [7.09, 2.37, 2.69], "O6": [0.02, 7.0, 3.3], "O9": [6.47, 7.83, 4.97], "O12": [10.02, 8.04, 0.69], "O16": [0.06, 9.76, 6.09], "O18": [9.99, 8.04, 7.82], "O20": [10.15, 5.92, 9.45], "O21": [7.44, 6.51, 10.69], "O23": [9.93, 3.14, 2.35], "O27": [7.69, 8.94, 1.93], "O32": [0.17, 4.2, 4.59], "O33": [3.61, 3.15, 10.22], "O35": [7.02, 6.91, 7.96], "O36": [1.85, 7.83, 7.63], "O39": [0.98, 2.48, 9.71], "O44": [2.25, -0.12, 8.34], "O46": [8.31, 4.35, 4.28], "O49": [4.12, 3.81, 7.51], "O50": [7.64, 9.65, 6.78], "O51": [10.46, 5.36, 1.23], "O52": [6.54, 4.77, 6.06], "O54": [4.46, 2.69, 1.52], "O56": [8.44, 6.53, 3.01], "O57": [8.83, 9.31, 4.29], "O60": [2.08, 5.24, 10.36], "O63": [1.88, 3.33, 1.51], "Sn66": [2.35, 3.61, 8.64], "Sn71": [9.3, 8.59, 6.04], "Sn72": [0.62, 9.33, 0.62], "Sn73": [1.07, 6.56, 9.23], "Sn74": [0.65, 9.44, 8.05], "Sn75": [7.24, 6.05, 4.59], "Sn78": [9.44, 8.29, 2.64], "Sn83": [9.95, 5.11, 3.25], "Zn84": [9.34, 6.44, -0.13], "Zn85": [6.66, 9.1, 3.47], "Zn87": [10.5, 2.26, 4.04], "Zn89": [0.73, 10.22, 4.27], "Zn90": [6.72, 2.15, 8.64], "Zn93": [6.11, 4.04, 2.32], "Zn95": [0.27, 3.6, 0.65], "Zn96": [8.97, 6.12, 7.85], "Zn98": [4.8, 2.62, 6.0], "Zn100": [5.63, 1.21, 2.66], "Zn101": [7.56, 0.51, 5.46], "Zn102": [1.96, 0.81, 10.01]}}, {"charge": "−4", "unpaired_electrons": 0, "lowest_of_the_charges_tried_at_fermi_levels": "above 1.99 eV", "formation_energy_in_r2scan_ev": 9.66, "correction_included_in_hse06_ev": 2.79, "unpaired_electrons_tried_in_either_method": [0], "starts": {"HSE06": 2, "r²SCAN": 13}, "largest_force_ev_per_angstrom": 0.032, "relaxed_positions_of_atoms_that_moved_over_0.15_angstrom": {"O2": [-0.03, 9.82, 2.54], "O4": [8.79, 6.68, 5.81], "O5": [7.07, 2.36, 2.68], "O6": [-0.03, 7.15, 3.53], "O9": [6.45, 7.83, 4.96], "O16": [0.06, 9.8, 6.1], "O18": [10.09, 7.98, 7.78], "O20": [10.13, 5.92, 9.5], "O21": [7.49, 6.49, 10.7], "O23": [9.9, 3.06, 2.36], "O27": [7.69, 8.99, 1.97], "O35": [7.03, 6.9, 7.97], "O39": [0.96, 2.46, 9.6], "O44": [2.27, -0.1, 8.33], "O46": [8.33, 4.38, 4.24], "O50": [7.67, 9.63, 6.79], "O51": [10.62, 5.46, 1.31], "O54": [4.45, 2.67, 1.49], "O56": [8.43, 6.58, 2.98], "O57": [8.82, 9.37, 4.33], "O60": [2.14, 5.23, 10.25], "O63": [1.87, 3.26, 1.42], "Sn66": [2.32, 3.65, 8.6], "Sn71": [9.35, 8.56, 6.03], "Sn72": [0.6, 9.35, 0.62], "Sn73": [1.03, 6.58, 9.2], "Sn74": [0.68, 9.46, 8.05], "Sn75": [7.24, 6.05, 4.56], "Sn78": [9.45, 8.35, 2.66], "Sn83": [9.99, 5.18, 3.17], "Zn84": [9.41, 6.34, 0.03], "Zn85": [6.62, 9.08, 3.47], "Zn87": [10.52, 2.28, 4.02], "Zn89": [0.74, 10.24, 4.27], "Zn90": [6.75, 2.15, 8.62], "Zn93": [6.08, 4.02, 2.3], "Zn94": [1.82, 7.17, 2.91], "Zn95": [0.17, 3.73, 0.79], "Zn96": [8.97, 6.09, 7.89], "Zn98": [4.83, 2.64, 5.98], "Zn100": [5.62, 1.19, 2.64], "Zn101": [7.62, 0.48, 5.42], "Zn102": [1.98, 0.86, 10.0]}}]}